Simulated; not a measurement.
{"formula": "ZnGa2O4", "space_group": "Imma", "property": "point defect", "of": {"defect": "Al on Zn's site"}, "method": {"name": "HSE06 supercell at one k-point, with the atoms held where r²SCAN left them after a search in PBEsol, and corrected for its size", "program": "VASP 6.6.1, with our DFT code for the band gap and the permittivities, and pydefect 0.10.1 for the correction"}, "notes": ["Charges from +1 to −1 were calculated, in a supercell of 84 atoms whose images lie 10.2 Å apart. There, at one mean-value k-point, away from Γ, VASP relaxed ten defect structures with PBEsol, and then, with r²SCAN, the best at each charge that the defect held. A relaxation stops, often at its first step in the second functional, once it is predicted to gain under 4 meV more in the first or 8 meV in the second, and that gain is counted. One that runs out of steps may have up to 50 meV left. The size correction (after Kumagai and Oba) uses a static permittivity of 10.8 to 11.9 by axis.", "Only the nearest neighbours are listed, so longer bonds may be left out.", "The remaining notes are on the crystal's structure and ground state.", "The gap of an oxide of Zn, Cd, In or tetravalent Sn in r²SCAN is often half the real one."], "caution": "Some of these results are doubtful; see the notes after them.", "values": {"host_band_gap_eV": 3.36, "stable_charges": [1, 0], "transition_levels": [{"charges": "+1/0", "above_valence_band_eV": 3.34, "below_conduction_band_eV": 0.03, "kind": "shallow donor"}]}, "structure": {"cell": {"a": 5.811, "b": 5.934, "c": 8.328}, "sites": [["Zn", "4c", 0.25, 0.25, 0.25], ["Ga", "4a", 0, 0, 0], ["Ga", "4e", 0, 0.25, 0.6347], ["O", "8h", 0, 0.005, 0.2354], ["O", "8i", 0.2352, 0.25, 0.9979]], "relaxed_in": "r²SCAN", "starting_structure": "a guess, made by putting other elements into another crystal's structure, and relaxing or resizing it with learned potentials"}, "ground_state": {"method": "r²SCAN", "program": "our DFT code", "energy_above_hull_meV_per_atom": 57, "magnetic_order": "none"}, "notes_on_the_results": {"notes": ["VASP then ran HSE06 on two of the defect's structures and on the perfect cell, with the atoms held. Those are the states that were stable in r²SCAN or might become so, and the hybrid hasn't tested any other charge. The valence-band top is the perfect cell's highest level, moved by r²SCAN's step from its k-point to the true top, and the gap of 3.4 eV is HSE06's by our DFT code.", "As the Fermi level rises through the gap, the defect's charge goes from +1 to 0. (+1/0) is shallow: no deeper state of its electron was found, and a hydrogen-like model with a calculated band mass of 0.26 free-electron masses binds it by roughly 0.027 eV. No negative state was found to be stable in the gap.", "Counting from the valence-band top, the study from r²SCAN's energies, in the same gap, has (+1/0) shallow, about 0.027 eV from the conduction-band bottom by a hydrogen-like model.", "At a charge of +1, it has 6 O at 1.92 to 1.95 Å, where Zn had 6 O at 2.06 to 2.10 Å.", "In HSE06 some of the charge is in a band at a charge of 0, so that state is left out.", "At a charge of −1 the extra electrons spread widely from each of the search's usual starting structures that settled in PBEsol, whose conduction band lies too low. So four distorted starting structures were relaxed again at a k-point where that band lies 0.91 eV higher. None gave a settled structure with those electrons localised in the gap. A DX centre isn't ruled out.", "These further numbers aren't settled. A state at a charge of 0 isn't counted, since some of the charge is in a band. If it is counted, then by HSE06's own states, at +1 and 0, (+1/0) lies 0.78 eV inside the conduction band. The energy of so spread an electron depends on the cell. At its one k-point, the perfect crystal's lowest empty level lies 1.15 eV above the conduction-band bottom, and the electron gains up to 0.15 eV by exchange with itself.", "A shallow level's depth isn't the hybrid's own, since the model takes its mass and permittivity from the study in r²SCAN. HSE06 often makes so wide a gap too narrow, by a few tenths of an eV or, in the widest, by over 2 eV, so levels may lie further from one edge or both than is given, and one just inside the true gap may be missed.", "The remaining notes are on the crystal's structure and ground state.", "The crystal lies 57 meV per atom above another structure of this formula, one from the Materials Project in space group Fd-3m."], "on_the_method": {"known_error": "Twenty donors' levels were 0.13 eV from measured ones on average, but the eight deeper than 0.1 eV were 0.3 off and the worst 1.2."}}, "run_times": {"this_property": ["Our DFT code, r²SCAN single point (14 atoms, 4×4×4 k-mesh): 8 s on 4 vCPUs (AMD EPYC).", "Our DFT code, HSE06 single point (14 atoms, 4×4×4 k-mesh): 16 s on 16 vCPUs (AMD EPYC).", "Our DFT code, r²SCAN single point with band energies (14 atoms, 5×5×5 k-mesh, bands at 4 k-points): 12 s on 4 vCPUs (AMD EPYC).", "Our DFT code, r²SCAN DFPT Γ-point phonons, permittivity and Born charges with their ground state (14 atoms, 5×5×5 k-mesh, further k-points of its own for the field's response): 43 s on 16 vCPUs (AMD EPYC).", "pydefect, finite-size charge corrections, 10 runs: 2 to 3 s each on 4 vCPUs, summing to 21 s.", "Its runs, timed or not, include those on the perfect crystal, and the semilocal search for the defect's structures."]}}